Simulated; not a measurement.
{"formula": "Y(OH)2I", "space_group": "P2_1/m", "property": "band gap under pressure", "method": {"name": "r²SCAN+rVV10, from cells of slightly less and more volume with the shape and atoms relaxed, at 0 K", "program": "dft", "known_error": "In our tests of r²SCAN on nine mostly stiff crystals without moments, the gap's dE/d ln V was on average 1.0 eV from the measured one and its dE/dP 7 meV per GPa, though a soft crystal's error per GPa can be many times that."}, "notes": ["Its molecules, chains or layers are only weakly bound to one another, so the modulus, and any slope per GPa, is rough.", "The slopes leave out spin–orbit coupling, which can change them.", "The remaining notes are on the crystal's structure and ground state.", "The gap in r²SCAN+rVV10 is typically 20 to 30% too narrow, by our tests.", "With spin–orbit coupling a gap in r²SCAN+rVV10 is usually too narrow, so it needn't be nearer the real one than the gap without."], "structure": {"cell": {"a": 6.316, "b": 3.781, "c": 7.486, "beta": 107.18}, "sites": [["Y", "2e", 0.2165, 0.25, 0.4087], ["O", "2e", 0.0482, 0.25, 0.6439], ["O", "2e", 0.6085, 0.25, 0.4301], ["H", "2e", 0.1412, 0.25, 0.7728], ["H", "2e", 0.6146, 0.25, 0.3023], ["I", "2e", 0.7168, 0.25, 0.9153]], "relaxed_in": "r²SCAN+rVV10", "starting_structure": "a calculated one, made by putting other elements into a structure from the Materials Project or the Crystallography Open Database and relaxing it with the learned potential PET-OMat"}, "values": {"gap_slope_with_pressure_meV_per_GPa": 32.7, "gap_slope_with_log_volume_eV": -1.06, "least_direct_gap_slope_with_log_volume_eV": -1.06, "hydrostatic_bulk_modulus_GPa": 32.6}, "ground_state": {"method": "r²SCAN+rVV10", "program": "dft", "energy_above_hull_meV_per_atom": 2, "band_gap_eV": 2.95, "band_gap_with_spin_orbit_eV": 2.75, "magnetic_order": "none"}, "notes_on_the_results": {"notes": ["With 2% less and more volume (steps of 0.02 in ln V), and the shape and atoms relaxed, the pressure changes by +0.72 and −0.59 GPa, which is a bulk modulus of 32.6 GPa. Each 1% of volume changes a by 0.22%, b by 0.04% and c by 0.57%, and the angles too.", "The r²SCAN+rVV10 gap changes by +24 meV when squeezed and by −19 meV when stretched, so dE/d ln V is −1.06 eV and dE/dP is 32.7 meV per GPa.", "The gap stays direct, so the least direct gap has nearly the same slope."]}, "run_times": {"this_property": ["r²SCAN+rVV10 relaxation in a fixed cell, 9 runs (12 atoms, 210 k-points): from 6 s (1 step) to 26 s (5 steps) on 16 vCPUs (Intel Xeon), summing to 2.3 min.", "r²SCAN+rVV10 single point with band energies (12 atoms, 48 k-points, bands at 57 k-points): 21 s on 4 vCPUs (Intel Xeon).", "r²SCAN+rVV10 single point with band energies, 2 runs (12 atoms, 48 k-points): 5 s (bands at 60 k-points) and 7 s (bands at 72 k-points) on 16 vCPUs (Intel Xeon).", "Together these used 42 vCPU-minutes."]}}